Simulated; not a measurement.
{"formula": "MoCo2", "space_group": "Cmcm", "property": "magnetic ground state among collinear orders", "method": {"name": "r²SCAN", "program": "dft", "known_error": "On metals of V to Ni other than oxides and halides in our tests, it told rightly whether a magnet has a net moment or is an antiferromagnet in 82 of 96, made strong magnets' net moments 14% too large on average, and gave moments to 13 of 22 that have no magnetic order. Its competing phases and elements may have used any of our builds. Put on one zero, their energies agreed within 0.13 meV per atom in nine of ten, but about one magnetic run in fifty ended in another state."}, "notes": ["The moments are spins alone, and a site's is that within a sphere whose radius is about 0.4 of its atom's shortest bond.", "A label such as Co1 counts that element's sites, in the structure's order.", "r²SCAN puts the magnetic metals Cr, Fe and Co too low in energy beside many of their compounds, so one that has been made can seem unstable, most of all where that element is among its competing phases.", "Plain r²SCAN's moments in the antiferromagnetic metals that we tested were about right where the measured ones are large, but 1 to 2 μB too high where those are about 2 μB or less. Plain r²SCAN also gives moments, small or large, to many metals that have no magnetic order."], "caution": "Some of these results are doubtful; see the notes after them.", "values": {"magnetic_order": "antiferromagnetic", "kind_of_order_is_decided_in_this_method": true, "net_moment_μB_per_formula_unit": 0.0, "site_moments_μB": {"Mo": [0.13, -0.13], "Co1": [1.37, -1.37], "Co2": [1.43, -1.43]}, "list_of_orders": [{"order": "the ground state's order (spins opposed in half of the Co1–Co2 pairs at 2.52 Å, half of the Co2–Co2 pairs at 2.60 Å and all of the Co1–Co1 pairs at 2.60 Å)", "energy_meV_per_magnetic_atom": -47}, {"order": "spins opposed in none of the Co1–Co2 pairs at 2.52 Å, all of the Co2–Co2 pairs at 2.60 Å and all of the Co1–Co1 pairs at 2.60 Å", "energy_meV_per_magnetic_atom": -27}, {"order": "spins opposed in half of the Co1–Co2 pairs at 2.52 Å, half of the Co2–Co2 pairs at 2.60 Å and none of the Co1–Co1 pairs at 2.60 Å", "energy_meV_per_magnetic_atom": -18.0}, {"order": "parallel spins", "energy_meV_per_magnetic_atom": 0}, {"order": "spins opposed in all of the Co1–Co2 pairs at 2.52 Å, none of the Co2–Co2 pairs at 2.60 Å and none of the Co1–Co1 pairs at 2.60 Å", "energy_meV_per_magnetic_atom": 15.7}]}, "structure": {"cell": {"a": 2.675, "b": 13.097, "c": 4.199}, "sites": [["Mo", "4c", 0, 0.1089, 0.25], ["Co", "4c", 0, 0.4414, 0.25], ["Co", "4c", 0, 0.7784, 0.25]], "relaxed_in": "r²SCAN", "starting_structure": "a calculated one from the Alexandria database"}, "ground_state": {"method": "r²SCAN", "program": "dft", "energy_above_hull_meV_per_atom": 177}, "notes_on_the_results": {"notes": ["By their coarse meshes of k-points, the list's energies can be several meV off.", "Another structure of this formula, one built by analogy with a form of MoFe₂, in space group P6_3/mmc, lies 111 meV per atom below the crystal.", "Spins are opposed in half of the Co1–Co2 pairs at 2.52 Å and in half of the Co2–Co2 pairs at 2.60 Å.", "This is the lowest state found from 28 collinear starts. The list's distances and energies, per Co, are from rougher runs with fewer k-points, on one structure close to the final one. With the two compared states relaxed and with the full k-points, this state lies 29 meV per Co below parallel spins. The list leaves out further states, from −16.1 up.", "In its magnetic order, a distortion strains the crystal by up to 0.8% and shifts atoms by up to 0.02 Å, which is averaged out in the structure that is given."]}}